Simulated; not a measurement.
{"formula": "Y2RhSn2", "space_group": "C2/m", "property": "optical response and colour of a metal", "method": {"name": "r²SCAN", "program": "dft", "known_error": "In our tests on 21 metals, its reflectance near 633 nm missed the measured one by 4 percentage points in the median, but by 19 to 28 in copper, TiN and AuAl₂, and in an earlier test by 38 in VN."}, "notes": ["The spectrum is that of independent particles, without local fields or spin–orbit coupling. The free electrons' damping isn't calculated, but taken as 0.1 eV. The transitions between bands are smeared by 0.1 eV, and their lifetimes, which would smooth peaks and dips, are left out.", "A reflectance is a flat surface's at normal incidence, and the colour is that of its mirror reflection in daylight. They and ε are means over polarisations. The film is free-standing and has that mean ε, and the sunlight is AM1.5G. The sphere is far smaller than the wavelength, and a value for a range is a mean over photon energy.", "The lowest plasmon is taken as the first energy at which ε₁ rises through zero with an ε₂ under 2, or under 5 if that zero is sharp. The strongest peak of energy loss can lie far higher. Over 8 eV ε₁ often grazes zero, so the plasmon can be many eV wide, and another zero could have counted. Its energy hasn't been tested against measurement."], "structure": {"cell": {"a": 10.936, "b": 4.492, "c": 10.914, "beta": 116.15}, "sites": [["Y", "4i", -0.001, 0, 0.1693], ["Y", "4i", 0.1859, 0, 0.6247], ["Rh", "4i", 0.2776, 0, 0.1693], ["Sn", "4i", 0.3448, 0, 0.9477], ["Sn", "4i", 0.4716, 0, 0.618]], "relaxed_in": "r²SCAN", "starting_structure": "a calculated one from the Alexandria database"}, "values": {"unscreened_plasma_energy_of_free_electrons_eV": 2.82, "least_unscreened_plasma_energy_over_polarisations_eV": 2.23, "polarisation_of_plasmon_and_onset": "in the direction in which the crystal conducts best", "lowest_plasmon_eV": 14.0, "interband_onset_eV": null, "reflectance_percent": {"450 nm": 45, "550 nm": 45, "633 nm": 47, "650 nm": 47}, "permittivity_at_633_nm": {"ε1": 3.8, "ε2": 16}, "interband_ε2": {"0.5 eV": 36, "0.75 eV": 30, "1 eV": 27, "1.25 eV": 21, "1.5 eV": 17, "2 eV": 16, "3 eV": 11, "5 eV": 8.8}, "colour_CIELAB": {"L*": 73, "a*": 2, "b*": 2, "C*": 3}, "sunlight_absorbed_by_an_opaque_piece_percent": 50, "daylight_through_a_10_nm_film_percent": 30, "width_of_hyperbolic_range_eV": 0.0, "absorption_of_a_small_sphere_in_water_um2_per_um3": {"400 to 700 nm": 16, "700 to 1350 nm": 6.5}, "mean_interband_ε2_from_800_to_2500_nm": 26}, "ground_state": {"method": "r²SCAN", "program": "dft", "energy_above_hull_meV_per_atom": 0, "magnetic_order": "none"}, "notes_on_the_results": {"notes": ["The free electrons' plasma energy is 2.82 eV (3.4 along b, 2.7 at 20° from a and 2.2 at 47° from c). The plasmon is given for light polarised in the direction in which the crystal conducts best. That polarisation's ε₁ first rises through zero at 1.21 eV, but with an ε₂ of 17 that is too damped to count as a plasmon. The lowest zero that is sharp, or has little loss, is the plasmon at 14.00 eV.", "For light polarised in the direction in which the crystal conducts best, the ε₂ of the transitions between bands is already over 1 at 0.3 eV, the lowest energy that is looked at, so no onset is given. A clear window, in which it stays under 1 just above the plasmon, is looked for only where the plasmon lies under 5 eV.", "At 633 nm, depending on the polarisation, the reflectance runs from 45 to 51%, a contrast of 6 points.", "The absorption of a small sphere of it in water has no strong, clear peak between 0.5 and 5 eV, but rises to 52 μm² per μm³ by 5 eV. The sphere's plasmon needs ε₁ near −3.5 and a small ε₂.", "From 4.12 eV to 5.61 eV, ε₁ is negative for one polarisation and positive for another, and that is the widest of several such stretches. But to count as hyperbolic it has to be larger in size than ε₂ in both, and no such range is 0.05 eV wide. Within that stretch it comes nearest at 4.93 eV, where ε is −1.3 + 8.5i perpendicular to the ab plane and 1.3 + 8.6i along a."]}, "run_times": {"this_property": ["r²SCAN single point with independent-particle optics (10 atoms, 288 k-points, 144-point k-mesh for the optics, 166 bands, k·p interpolation between the k-points): 42 s on 16 vCPUs (AMD EPYC)."]}}